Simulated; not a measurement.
{"formula": "Cs2TcI5Br", "space_group": "I4mm", "property": "effective masses", "method": {"name": "r²SCAN+rVV10 without spin–orbit coupling or phonons, as the bare bands' conductivity masses, averaged over each edge's carriers at 300 K", "program": "The DFT code and BoltzTraP2 26.3.1", "known_error": "We have no test on magnets, whose masses depend strongly on the functional."}, "notes": ["A carrier's mass is the harmonic mean over directions.", "The distance to the next band is the least at one k-point, among the states within 0.1 eV of the edge.", "The masses are averaged over magnetic domains.", "Spin–orbit coupling on its heavy atoms can change the masses markedly.", "The moments are held in their order, which a real crystal may have lost at 300 K. Another order, even of nearly the same energy, can halve or double a heavy mass.", "The remaining notes are on the crystal's structure and ground state.", "Without a U, the gap in r²SCAN+rVV10 of a compound with moments on an open d shell can be several times too narrow.", "With spin–orbit coupling a gap in r²SCAN+rVV10 is usually too narrow, so it needn't be nearer the real one than the gap without.", "r²SCAN+rVV10 can choose the wrong magnetic order, or give one to a crystal that really has none."], "structure": {"cell": {"a": 7.991, "c": 11.266}, "sites": [["Cs", "4b", 0, 0.5, 0], ["Tc", "2a", 0, 0, 0.248], ["I", "2a", 0, 0, 0.4904], ["I", "8c", 0.2429, 0.2429, 0.2497], ["Br", "2a", 0, 0, 0.0226]], "relaxed_in": "r²SCAN+rVV10", "starting_structure": "a calculated one from the Alexandria database"}, "values": {"electron_mass_mₑ": 1.8, "electron_masses_by_direction_mₑ": {"in the ab plane": 2.4, "along c": 1.3}, "electron_density_of_states_mass_mₑ": 2.5, "effective_density_of_conduction_states_at_300_K_per_cm3": 9.8e+19, "distance_to_the_next_conduction_band_of_its_spin_eV": 0.07, "hole_mass_mₑ": 0.92, "hole_masses_by_direction_mₑ": {"in the ab plane": 0.62, "along c": 21}, "hole_density_of_states_mass_mₑ": 1.9, "effective_density_of_valence_states_at_300_K_per_cm3": 6.4e+19, "distance_to_the_next_valence_band_of_its_spin_eV": 0.03}, "ground_state": {"method": "r²SCAN+rVV10", "program": "dft", "energy_above_hull_meV_per_atom": 6, "magnetic_order": "antiferromagnetic"}, "notes_on_the_results": {"notes": ["The magnetic cell is twice as large as the crystal's primitive cell. That folds the bands, so the next band can be the same one, brought from another wavevector."]}, "run_times": {"this_property": ["r²SCAN+rVV10 single point with band energies, 6 runs (18 atoms, 64 k-points, spin-polarised): from 52 s (bands at 16 k-points) to 6.3 min (bands at 320 k-points) on 16 vCPUs, summing to 20 min.", "BoltzTraP2, band interpolation and Boltzmann transport (18 atoms, 20 bands, 377 irreducible k-points): 9 s on 4 vCPUs (Intel Xeon).", "Together these used 5.4 vCPU-hours."]}}